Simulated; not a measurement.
{"material": "amorphous La₅₇Hf₄₃ oxide", "family": "amorphous high-κ oxides", "design": {"base": "La", "second": "Hf", "second_percent": 43, "third": null, "third_percent": 0, "fourth": null, "fourth_percent": 0, "nitrogen": 0}, "nominal_atomic_percent": {"Hf": 15.84, "La": 20.99, "O": 63.17}, "method": "One cell of this glass, which learned potentials quenched from the melt and DFT then relaxed. One cell's values scatter about the glass's. Springs kept the hot anions from pairing. So fast a quench leaves more disorder than a real glass has, and the composition may really crystallise or unmix. VASP then calculated the cells in r²SCAN+rVV10 at one k-point, without spin. A learned potential proposes how the ions follow a strain or a field, and directions in which it slides are pinned. That can leave one cell's modulus a fifth too high. The moduli are Voigt's averages, an upper bound. Neighbours are counted within 1.32 times the cation's usual distance to its three nearest anions, and their means are over the cations. The mean bond length averages each kind of bond's median. The formation energy is from the elements' crystals and molecules, with no correction. The electrons' responses are plain r²SCAN's. The spectrum is of independent electrons on a finer mesh, with the empty bands raised by HSE06's shift. Tauc's line is fitted where α is 30,000 to 200,000 per cm, and no gap is given where it ends well below the cells' lowest transitions. The index is at 633 nm, from ε∞ in a finite field, with that spectrum's dispersion.", "check_against_measurements": {"summary": "Against measurements on dense films and bulk glasses of oxides and oxynitrides, this method's mean error, and its root-mean-square error in a change, were: density 1% low and 5% (45 cases); Young's modulus 18% low and 21% (29 cases); index 1% high and 3% (34 cases); dielectric constant κ 3% low and 37% (76 cases); Tauc gap 13% low and 23% (31 cases, and 1 with no value). Over amorphous materials of all sorts, they were 1% high and 2% for 50 bond lengths, and 1% high and 13% for 53 coordination numbers. No formation energy or thermal conductivity was compared.", "properties": {"density": {"bar": "met", "least_change_taken_as_resolved": "12%"}, "Young's modulus": {"bar": "missed, with an error in a change of 21% (23% among films), against a bar of 11% and 64% for predicting no change", "least_change_taken_as_resolved": "26%"}, "refractive index": {"bar": "missed, with an error in a change of 4.1% among films, against a bar of 3.5% and 19% for predicting no change", "least_change_taken_as_resolved": "7%"}, "dielectric constant κ": {"bar": "missed, with an error in a change of 37% (45% among films), against a bar of 15% and 90% for predicting no change", "least_change_taken_as_resolved": "57%"}, "Tauc gap": {"bar": "missed, with an error in a change of 23%, against a bar of 9% and 39% for predicting no change", "least_change_taken_as_resolved": "26%"}, "mean bond length": {"bar": "missed, with an error in a change of 2.7% among films, against a bar of 2% and 22% for predicting no change", "least_change_taken_as_resolved": "4%"}, "mean coordination number": {"bar": "missed, with an error in a change of 13% (15% among films), against a bar of 10% and 69% for predicting no change", "least_change_taken_as_resolved": "17%"}}}, "known_limit": "In the comparison with measurements, five of nine films with much La or Zr had a calculated κ of 1.6 to 1.8 times the measured one, though two of LaLuO₃ had a third too little. So a rise in κ that comes from adding either may not be real.", "atoms_in_the_cell": {"Hf": 16, "La": 20, "O": 62}, "density_g_per_cm3": 7.667, "youngs_modulus_gpa": 103.525, "mean_coordination": 6.722, "mean_bond_length_angstrom": 2.346, "formation_energy_ev_per_atom": -3.766, "static_dielectric_constant": 24.305, "refractive_index": 2.084, "tauc_gap_ev": 5.389, "bulk_modulus_gpa": 90.588, "shear_modulus_gpa": 39.527, "electronic_dielectric_constant": 4.213, "hse06_gap_between_levels_at_gamma_ev": 4.857, "failures": [], "structure_from_the_learned_potential": {"cubic_cell_side_angstrom": 11.296, "positions_angstrom": {"Hf": [[5.148, 10.135, 5.62], [8.503, 0.173, 4.562], [7.483, 11.202, 8.562], [10.882, 9.671, 2.199], [9.783, 2.404, 9.749], [2.193, 0.513, 5.487], [2.615, 2.541, 2.568], [2.05, 6.105, 6.07], [5.509, 7.074, 5.101], [4.49, 0.801, 8.097], [1.361, 4.234, 11.285], [7.691, 5.755, 10.799], [8.253, 0.477, 0.82], [8.109, 5.494, 4.841], [10.602, 0.819, 7.037], [5.775, 9.157, 10.675]], "La": [[2.119, 3.079, 8.079], [1.815, 9.11, 7.809], [4.299, 5.881, 8.663], [7.534, 7.395, 7.71], [2.426, 8.02, 11.216], [9.954, 9.118, 10.027], [11.01, 6.001, 2.545], [5.189, 11.114, 2.274], [2.652, 8.575, 3.536], [4.955, 3.541, 5.522], [4.798, 2.618, 10.926], [10.852, 3.752, 5.503], [10.489, 8.13, 5.429], [1.69, 0.244, 11.198], [7.734, 7.892, 2.307], [4.433, 5.504, 2.158], [10.814, 5.8, 8.844], [7.537, 3.73, 7.733], [10.708, 2.279, 2.414], [7.542, 3.561, 2.138]], "O": [[4.388, 3.271, 3.307], [1.228, 2.209, 0.932], [5.242, 8.372, 6.627], [11.044, 4.294, 1.14], [5.259, 8.695, 3.875], [0.787, 4.796, 7.163], [9.111, 2.34, 0.408], [4.324, 9.565, 0.717], [3.493, 10.608, 6.962], [8.823, 11.02, 6.864], [7.886, 1.819, 9.009], [3.061, 4.024, 1.15], [4.38, 8.083, 9.731], [8.44, 5.687, 1.347], [6.497, 1.55, 0.994], [3.638, 1.207, 1.243], [7.083, 10.065, 1.112], [8.413, 1.195, 2.838], [8.716, 11.102, 10.28], [0.354, 8.326, 3.459], [6.052, 5.602, 6.432], [6.444, 5.854, 3.546], [0.314, 3.465, 9.731], [8.945, 7.008, 9.798], [0.386, 5.994, 4.91], [3.39, 4.678, 6.802], [8.915, 4.322, 9.691], [6.524, 11.087, 4.431], [9.982, 1.412, 5.056], [7.554, 7.549, 5.397], [10.976, 0.79, 9.035], [6.6, 7.455, 0.188], [1.157, 3.646, 3.465], [3.043, 1.159, 9.459], [3.105, 4.268, 9.874], [1.014, 9.477, 10.043], [0.957, 1.928, 6.375], [7.343, 9.226, 9.116], [6.105, 4.467, 0.464], [0.657, 10.662, 6.286], [10.657, 8.129, 7.859], [9.266, 6.878, 3.754], [2.271, 6.881, 7.976], [5.216, 2.684, 8.307], [9.919, 8.39, 1.115], [3.67, 6.29, 4.598], [1.814, 8.12, 5.695], [6.597, 5.651, 9.04], [5.634, 11.189, 9.637], [1.502, 9.749, 1.535], [9.861, 2.712, 7.562], [3.599, 1.757, 6.345], [2.685, 6.918, 1.906], [7.31, 3.575, 5.242], [6.092, 0.043, 7.024], [3.658, 10.729, 4.377], [9.381, 4.257, 3.639], [9.434, 9.915, 3.773], [0.96, 6.16, 10.77], [10.366, 0.072, 1.239], [9.051, 5.529, 6.644], [1.68, 1.023, 3.628]]}}, "structure_relaxed_by_dft": {"cubic_cell_side_angstrom": 11.28, "positions_angstrom": {"Hf": [[5.134, 10.128, 5.597], [8.492, 0.185, 4.58], [7.456, 11.2, 8.552], [10.868, 9.654, 2.223], [9.747, 2.364, 9.724], [2.172, 0.507, 5.446], [2.635, 2.521, 2.546], [2.047, 6.116, 6.061], [5.504, 7.077, 5.104], [4.474, 0.814, 8.052], [1.346, 4.206, 11.278], [7.679, 5.729, 10.807], [8.262, 0.481, 0.81], [8.091, 5.487, 4.86], [10.586, 0.826, 7.003], [5.773, 9.142, 10.677]], "La": [[2.089, 3.065, 8.08], [1.811, 9.119, 7.786], [4.3, 5.854, 8.647], [7.545, 7.403, 7.72], [2.425, 7.976, 11.163], [9.936, 9.118, 10.041], [10.93, 6.018, 2.488], [5.199, 11.096, 2.262], [2.661, 8.561, 3.495], [4.921, 3.558, 5.489], [4.823, 2.58, 10.883], [10.855, 3.766, 5.491], [10.461, 8.142, 5.431], [1.712, 0.218, 11.195], [7.707, 7.887, 2.321], [4.457, 5.483, 2.144], [10.774, 5.775, 8.841], [7.509, 3.741, 7.731], [10.72, 2.24, 2.435], [7.523, 3.522, 2.167]], "O": [[4.436, 3.216, 3.268], [1.244, 2.202, 0.921], [5.231, 8.375, 6.62], [11.031, 4.245, 1.183], [5.269, 8.684, 3.865], [0.78, 4.811, 7.162], [9.097, 2.343, 0.417], [4.308, 9.573, 0.705], [3.472, 10.615, 6.916], [8.791, 11.026, 6.83], [7.827, 1.836, 9.008], [3.06, 4.012, 1.156], [4.388, 8.052, 9.719], [8.447, 5.684, 1.369], [6.496, 1.531, 0.997], [3.639, 1.193, 1.228], [7.09, 10.042, 1.058], [8.41, 1.18, 2.827], [8.754, 11.167, 10.229], [0.365, 8.316, 3.47], [6.075, 5.602, 6.424], [6.44, 5.848, 3.561], [0.287, 3.462, 9.727], [8.927, 7.006, 9.826], [0.397, 6.002, 4.891], [3.372, 4.678, 6.797], [8.89, 4.309, 9.707], [6.516, 11.075, 4.422], [9.983, 1.432, 5.028], [7.544, 7.553, 5.405], [10.992, 0.798, 8.991], [6.555, 7.42, 0.234], [1.196, 3.605, 3.501], [3.031, 1.136, 9.426], [3.077, 4.271, 9.872], [1.019, 9.459, 10.014], [0.959, 1.92, 6.352], [7.362, 9.239, 9.155], [6.106, 4.445, 0.449], [0.629, 10.636, 6.23], [10.59, 8.135, 7.862], [9.231, 6.873, 3.78], [2.256, 6.888, 7.979], [5.181, 2.708, 8.291], [9.905, 8.364, 1.146], [3.683, 6.265, 4.601], [1.848, 8.123, 5.682], [6.599, 5.67, 9.033], [5.622, 11.194, 9.614], [1.495, 9.696, 1.522], [9.819, 2.701, 7.558], [3.584, 1.763, 6.305], [2.746, 6.917, 1.875], [7.286, 3.553, 5.247], [6.075, 0.039, 7.009], [3.66, 10.73, 4.326], [9.345, 4.254, 3.658], [9.427, 9.913, 3.782], [0.917, 6.142, 10.814], [10.357, 0.045, 1.214], [9.055, 5.531, 6.648], [1.641, 0.987, 3.579]]}}, "run_times": ["melt and quench on the learned potential PET-MAD-S 1.6, 5 runs (98 to 103 atoms): 5,199 to 12,194 s each on 4 vCPUs (AMD EPYC, Intel Xeon).", "r²SCAN+rVV10 relaxation in VASP, 6 runs (98 to 103 atoms): 651 to 2,847 s each on 16 vCPUs (AMD EPYC, Intel Xeon).", "r²SCAN response to a field in VASP, 4 runs (98 to 103 atoms): 1,911 to 3,703 s each on 16 vCPUs (AMD EPYC, Intel Xeon).", "r²SCAN+rVV10 force constants in VASP, 4 runs (98 to 103 atoms): 771 to 2,779 s each on 16 vCPUs (AMD EPYC, Intel Xeon).", "r²SCAN+rVV10 elastic constants in VASP, 6 runs (98 to 103 atoms): 1,272 to 3,362 s each on 16 vCPUs (AMD EPYC, Intel Xeon).", "HSE06 levels in VASP, 4 runs (98 to 103 atoms): 362 to 660 s each on 16 vCPUs (AMD EPYC, Intel Xeon).", "r²SCAN optical spectrum in VASP, 4 runs (98 to 103 atoms): 865 to 1,078 s each on 16 vCPUs (AMD EPYC, Intel Xeon).", "r²SCAN response to a field in VASP (again, by damped steps, as the Born charges had missed their sum rule) (98 atoms): 1,827 s on 16 vCPUs (Intel Xeon).", "melt and quench on the learned potential PET-MAD-S 1.6 (with VASP's single points, to correct its pressure) (103 atoms): 8,940 s on 4 vCPUs (Intel Xeon)."]}